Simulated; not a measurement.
{"film": "amorphous In–Ga–Zn oxide (In:Ga:Zn = 4:1:1)", "defect": "an oxygen vacancy", "method": "Plane-wave PAW DFT in VASP 6.6.1, with the potentials In_d, Ga_d_GW, Zn, O and H, at 450 eV, in a periodic amorphous cell of about 72 metal atoms, made self-consistent at the one k-point (¼, ¼, ¼). Each run begins with a rough one in PBEsol, which in a charged cell gives a BRMIX warning, as it starts from neutral atoms. Every run is a single point at a structure that r²SCAN relaxed in our DFT code, in a cell that a learned potential had quenched. A defect's structure is a minimum from a search about one site. It needn't be the lowest there, nor its charge the stable one. The cell has one defect for about 100 O, and a uniform background cancels any charge. Its O are matched to the perfect film's by the least movement, which also names any vacant site, and a distance from the defect is from the nearest of that site and its H. r²SCAN and LAK are meta-GGAs, and HSE06 is a screened hybrid. A shift is a core electron's binding energy, as XPS sees it, less its element's mean in the perfect cell. An initial-state shift has no hole, and is that of the depth of r²SCAN's 1s level, for the metals too. A shift with the hole comes from the cost in total energy of taking an electron from one atom's O 1s, In 3d, Ga 2p or Zn 2p shell and out of the cell, while the valence electrons relax, without spin, and the atoms and the other core electrons are held. That cost less the 1s level's depth is set against its mean over eight O, or two atoms of that metal, drawn at random from the perfect cell, and the difference is added to the initial-state shift. A defect's cell is aligned with the perfect one on the levels of the half of the atoms that lie furthest from the defect. The atoms described are any hydroxyl's O, the nearest metal to any H on metal and, where electrons are trapped, the nearby metal or pair of metals whose spheres gain most s electrons in r²SCAN. Beside an H, those must also match the metals that hold the electrons in our DFT code. If that leaves no O or no metal, the most changed one is added, which is that within 4 Å whose 1s level the defect moves most, up or down. In, Ga and Zn count as bonded to O within 2.65, 2.35 and 2.5 Å, and to H within 2.45, 2.2 and 2.25, and H to O within 1.3. Sites with no such form, which can be most of them, give no value. Two sites that lead to one form count once, and a quantity is over those that have it in all its methods.", "film's_making": "The film is modelled by 7 cubic, periodic and stoichiometric cells of 174 atoms, with no surface and no hydrogen of their own. A learned potential cooled each from a melt, at 10 K/ps from 1,900 to 700 K, at no pressure. 1 more of this film's cells was dropped for beginning to crystallise. r²SCAN relaxed the cells to zero pressure, though a cube keeps a shear stress of about 1 GPa, and aged them: it put a vacancy (neutral, and +2) or a proton at each O, or a hydride beside each metal atom, relaxed, undid that and relaxed again, and kept any form that was over 0.04 eV lower with no O–O or metal–metal bond. A wider search can still find lower ones. A sputtered or ALD film isn't made so, and its structure may differ.", "known_errors": "An initial-state shift can have the wrong sign beside a defect: in our first 450 or so defects, r²SCAN's hole added 0.4 to 1.0 eV at a hydroxyl, and took 0.3 to 1.0 eV from a metal with trapped electrons, 0.2 ± 0.1 from a hydride's metal and 0.1 ± 0.2 from an O beside a vacancy. Beside a charged defect that was alone, with no free carriers, the shifts would be roughly 0.2 eV higher for each positive charge and lower for each negative one, which can be 100% of them, and that isn't added. The few drawn atoms leave the zero of the shifts with a hole unsure by about 0.04 eV, or 8% of a shift of 0.5 eV. In five defects' cells, a cutoff of 600 eV or four k-points moved r²SCAN's shifts by at most 0.01 eV, or 2% of their mean size. Between gases, such shifts were within about 5% of those of PySCF with all electrons, though each metal had only two or three gases. No larger cell was tried, and no second code has repeated a film.", "lab_check": "Against hydroxyls' measured O 1s shifts in eight crystalline hydroxides and oxyhydroxides, r²SCAN's were 14% (0.16 eV) off on average, mostly too small, which passes our bar of 25%. LAK's and HSE06's were 12% off. In amorphous InGaZnO₄, ZnGa₂O₄ and ZnAl₂O₄, seven separations of O 1s from a metal's line, less the same in that metal's own oxide, were 92% (0.23 eV) off in r²SCAN, which misses that bar, though the sources themselves scatter by 0.1 to 0.3 eV. The shifts of metal–metal bonds in GaSe and InSe had the right sign and were 33% too small, but are too few for a test. No shift at a vacancy or a hydride was checked.", "summary_of": "XPS shifts", "density_g/cm³": 6.37, "cells": 7, "the Ga 2p shift of a metal with a share of the trapped electrons at charge 0, with the hole, in eV": {"values": 8, "how_many_of_those_are_of_a_form_that": {"relaxes to another structure in HSE06": 1, "lies over another that a wider search found at its site": 1}, "mean": {"r²SCAN": -0.39, "LAK": -0.44, "HSE06": -0.42}, "standard_deviation": {"r²SCAN": 0.25, "LAK": 0.24, "HSE06": 0.27}, "most": {"r²SCAN": -0.09, "HSE06": -0.1}}, "the In 3d shift of a metal with a share of the trapped electrons at charge 0, with the hole, in eV": {"values": 36, "how_many_of_those_are_of_a_form_that": {"relaxes to another structure in HSE06": 2, "is shallow in r²SCAN, and may ionise in a larger cell": 10, "leaves a lasting rearrangement of the film": 6}, "mean": {"r²SCAN": -0.24, "LAK": -0.27, "HSE06": -0.3}, "standard_deviation": {"r²SCAN": 0.21, "HSE06": 0.24}, "least": {"HSE06": -0.67}, "most": {"r²SCAN": 0.23, "LAK": 0.19, "HSE06": 0.24}, "mean_by_the_atom's_neighbours,_or_for_a_hydroxyl's_H_by_its_O's": {"3 O (5 values)": {"r²SCAN": -0.12, "LAK": -0.14, "HSE06": -0.14}, "4 O (24 values)": {"r²SCAN": -0.28, "LAK": -0.31, "HSE06": -0.34}, "5 O (7 values)": {"r²SCAN": -0.2, "HSE06": -0.26}}}, "the In 3d shift of the most changed metal within 4 Å at charge +2, with the hole, in eV": {"values": 22, "how_many_of_those_are_of_a_form_that": {"leaves a lasting rearrangement of the film": 12, "lies over another that a wider search found at its site": 3}, "mean": {"r²SCAN": 0.42, "LAK": 0.43, "HSE06": 0.47}, "standard_deviation": {"r²SCAN": 0.35, "LAK": 0.36, "HSE06": 0.37}, "least": {"LAK": -0.68, "HSE06": -0.66}, "most": {"r²SCAN": 0.89, "LAK": 0.9, "HSE06": 0.96}}, "the O 1s shift of the most changed O within 4 Å at charge +2, with the hole, in eV": {"values": 31, "how_many_of_those_are_of_a_form_that": {"leaves a lasting rearrangement of the film": 14, "lies over another that a wider search found at its site": 5}, "mean": {"r²SCAN": 0.35, "LAK": 0.37, "HSE06": 0.37}, "standard_deviation": {"r²SCAN": 0.41, "LAK": 0.42, "HSE06": 0.43}, "least": {"r²SCAN": -0.74, "LAK": -0.76, "HSE06": -0.76}, "most": {"r²SCAN": 1.06, "LAK": 1.09, "HSE06": 1.1}, "mean_by_the_atom's_neighbours,_or_for_a_hydroxyl's_H_by_its_O's": {"In2Ga (5 values)": {"r²SCAN": 0.49, "LAK": 0.52, "HSE06": 0.51}, "In2GaZn (4 values)": {"r²SCAN": 0.7, "LAK": 0.71, "HSE06": 0.73}, "In3 (5 values)": {"r²SCAN": 0.07, "LAK": 0.09, "HSE06": 0.1}, "In4 (6 values)": {"r²SCAN": 0.28, "LAK": 0.3, "HSE06": 0.32}, "InGaZn (4 values)": {"r²SCAN": 0.23, "LAK": 0.25, "HSE06": 0.23}}}, "the O 1s shift of the most changed O within 4 Å at charge 0, with the hole, in eV": {"values": 25, "how_many_of_those_are_of_a_form_that": {"relaxes to another structure in HSE06": 2, "is shallow in r²SCAN, and may ionise in a larger cell": 6, "leaves a lasting rearrangement of the film": 3, "lies over another that a wider search found at its site": 1}, "mean": {"r²SCAN": 0.09, "LAK": 0.08, "HSE06": 0.08}, "standard_deviation": {"r²SCAN": 0.49, "LAK": 0.5, "HSE06": 0.51}, "least": {"r²SCAN": -0.77, "LAK": -0.82, "HSE06": -0.84}, "mean_by_the_atom's_neighbours,_or_for_a_hydroxyl's_H_by_its_O's": {"In2Ga (4 values)": {"r²SCAN": 0.25, "LAK": 0.25, "HSE06": 0.25}, "In2Zn (3 values)": {"r²SCAN": -0.45, "LAK": -0.47, "HSE06": -0.49}, "In3 (3 values)": {"r²SCAN": -0.31, "LAK": -0.34, "HSE06": -0.34}, "In3Zn (3 values)": {"r²SCAN": 0.06, "LAK": 0.03, "HSE06": 0.04}, "In4 (6 values)": {"r²SCAN": -0.03, "LAK": -0.05, "HSE06": -0.04}}}, "the Zn 2p shift of the most changed metal within 4 Å at charge +2, with the hole, in eV": {"values": 7, "how_many_of_those_are_of_a_form_that": {"lies over another that a wider search found at its site": 2, "leaves a lasting rearrangement of the film": 2}, "mean": {"r²SCAN": 0.23, "LAK": 0.24, "HSE06": 0.26}, "standard_deviation": {"r²SCAN": 0.21, "LAK": 0.21, "HSE06": 0.23}, "least": {"r²SCAN": -0.08, "LAK": -0.09, "HSE06": -0.08}, "most": {"LAK": 0.56}}, "the change from the perfect film in the mean initial-state shift of the O within 4 Å of the defect at charge +2, in eV": {"values": 31, "how_many_of_those_are_of_a_form_that": {"leaves a lasting rearrangement of the film": 14, "lies over another that a wider search found at its site": 5}, "mean": {"r²SCAN": 0.21}, "standard_deviation": {"r²SCAN": 0.13}, "least": {"r²SCAN": -0.04}, "most": {"r²SCAN": 0.52}}, "the change from the perfect film in the mean initial-state shift of the O within 4 Å of the defect at charge 0, in eV": {"values": 25, "how_many_of_those_are_of_a_form_that": {"relaxes to another structure in HSE06": 2, "is shallow in r²SCAN, and may ionise in a larger cell": 6, "leaves a lasting rearrangement of the film": 3, "lies over another that a wider search found at its site": 1}, "mean": {"r²SCAN": 0.07}, "standard_deviation": {"r²SCAN": 0.06}, "least": {"r²SCAN": -0.04}}, "the change from the perfect film in the number of the cell's O with an initial-state shift of over +0.8 eV at charge +2": {"values": 31, "how_many_of_those_are_of_a_form_that": {"leaves a lasting rearrangement of the film": 14, "lies over another that a wider search found at its site": 5}, "mean": {"r²SCAN": 0.55}, "standard_deviation": {"r²SCAN": 1.12}, "least": {"r²SCAN": -1.0}, "most": {"r²SCAN": 4.0}}, "the change from the perfect film in the number of the cell's O with an initial-state shift of over +0.8 eV at charge 0": {"values": 25, "how_many_of_those_are_of_a_form_that": {"relaxes to another structure in HSE06": 2, "is shallow in r²SCAN, and may ionise in a larger cell": 6, "leaves a lasting rearrangement of the film": 3, "lies over another that a wider search found at its site": 1}, "mean": {"r²SCAN": 0.12}, "standard_deviation": {"r²SCAN": 0.53}, "least": {"r²SCAN": -1.0}, "most": {"r²SCAN": 1.0}}}